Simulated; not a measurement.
{"formula": "LuCuS2", "space_group": "Pnma", "property": "effective masses", "method": {"name": "r²SCAN without spin–orbit coupling or phonons, as the bare bands' conductivity masses, averaged over each edge's carriers at 300 K", "program": "The DFT code and BoltzTraP2 26.3.1", "known_error": "In our tests against HSE06 with spin–orbit coupling, r²SCAN's mean masses were 8% off for the electrons of 12 semiconductors and 13% off for the holes of nine, which were mostly too light."}, "notes": ["A carrier's mass is the harmonic mean over directions.", "The distance to the next band is the least at one k-point, among the states within 0.1 eV of the edge.", "Coordinates of k are in the reciprocal axes of the conventional cell.", "The remaining notes are on the crystal's structure and ground state.", "r²SCAN puts Cu's and Ag's filled d levels too high, so such a compound's gap is typically 0.6 to 1.1 eV too narrow, and can close."], "values": {"electron_mass_mₑ": 0.7, "electron_masses_by_direction_mₑ": {"along b": 0.3, "along a": 2.2, "along c": 2.2}, "electron_density_of_states_mass_mₑ": 1.6, "effective_density_of_conduction_states_at_300_K_per_cm3": 5.2e+19, "conduction_bottom_at": "near k = (0, 0, 0.3)", "distance_to_the_next_conduction_band_eV": 0.0, "hole_mass_mₑ": 1.1, "hole_masses_by_direction_mₑ": {"along b": 0.82, "along c": 1.2, "along a": 1.8}, "hole_density_of_states_mass_mₑ": 1.1, "effective_density_of_valence_states_at_300_K_per_cm3": 3e+19, "valence_top_at": "Γ", "distance_to_the_next_valence_band_eV": 0.0}, "structure": {"cell": {"a": 13.124, "b": 3.876, "c": 6.193}, "sites": [["Lu", "4c", 0.1342, 0.25, 0.0009], ["Cu", "4c", 0.4539, 0.25, 0.883], ["S", "4c", 0.2937, 0.25, 0.7375], ["S", "4c", 0.4599, 0.25, 0.2593]], "relaxed_in": "r²SCAN", "starting_structure": "a calculated one from the Materials Project"}, "ground_state": {"method": "r²SCAN", "program": "dft", "energy_above_hull_meV_per_atom": 0, "magnetic_order": "none"}, "notes_on_the_results": {"notes": ["The remaining notes are on the crystal's structure and ground state.", "The crystal's relaxation began in space group P2_12_12_1 with 16 atoms in the primitive cell, and ended within 0.03 Å of the higher symmetry of space group Pnma."]}, "run_times": {"this_property": ["r²SCAN single point with band energies, 6 runs (16 atoms, 30 k-points): from 13 s (bands at 42 k-points) to 67 s (bands at 320 k-points) on 16 vCPUs (AMD EPYC), summing to 4.5 min.", "BoltzTraP2, band interpolation and Boltzmann transport (16 atoms, 7 bands, 718 irreducible k-points): 22 s on 4 vCPUs (AMD EPYC).", "Together these used 73 vCPU-minutes."]}}